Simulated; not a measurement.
{"formula": "Mn8O21", "space_group": "P-1", "property": "Bader charges", "method": {"name": "r²SCAN+U (U = 1.7 eV on Mn), with Bader's analysis of the density", "program": "our DFT code", "known_error": "In our tests on over 100 crystals, our DFT code's and VASP's mean charges of an element differed by 0.01 e in the median, and by about 0.3 e at most, in perchlorates, where our DFT code's match a calculation with all the electrons."}, "notes": ["Sites are numbered by element in the order of the structure's list, and are given only where an element's atoms differ by 0.05 e or more.", "A Bader charge is not an oxidation state: in a salt it's usually smaller, and in an alloy it also counts how the atoms share the space.", "Our own script averages the atoms' charges, and gives any maximum of the density on a bond between two like atoms of a non-metal or metalloid to those atoms.", "The remaining notes are on the crystal's structure and ground state.", "In our tests on oxides, the gap in r²SCAN with a U missed measured ones by 0.5 eV on average, and was about as often too wide as too narrow.", "r²SCAN+U can choose the wrong magnetic order, or give one to a crystal that really has none."], "caution": "The crystal's structure or ground state is in some doubt; see the notes after the results.", "structure": {"cell": {"a": 5.181, "b": 6.41, "c": 12.038, "alpha": 74.06, "beta": 86.98, "gamma": 79.98}, "sites": [["Mn", "2i", 0.2105, 0.6357, 0.7416], ["Mn", "2i", 0.1859, 0.7708, 0.3849], ["Mn", "2i", 0.226, 0.8005, 0.9623], ["Mn", "2i", 0.3176, 0.2186, 0.4393], ["O", "1a", 0, 0, 0], ["O", "2i", -0.0113, 0.2654, 0.377], ["O", "2i", 0.0748, 0.7807, 0.8403], ["O", "2i", 0.1267, 0.1628, 0.5921], ["O", "2i", 0.2418, 0.3808, 0.7921], ["O", "2i", 0.2588, 0.8215, 0.2551], ["O", "2i", 0.2465, 0.5765, 0.0574], ["O", "2i", 0.2894, 0.5051, 0.4498], ["O", "2i", 0.3693, 0.8987, 0.4565], ["O", "2i", 0.5024, 0.7317, 0.6981], ["O", "2i", 0.4918, 0.8815, 0.9231]], "relaxed_in": "r²SCAN+U (U = 1.7 eV on Mn)", "starting_structure": "a guess, made by putting other elements into another crystal's structure, and relaxing or resizing it with learned potentials"}, "values": {"mean_charges_e": {"Mn": 2.03, "O": -0.77}, "charges_of_unlike_sites_e": {"O1": -0.89, "O2": -0.95, "O3": -0.86, "O4": -0.78, "O5": -0.63, "O6": -0.53, "O7": -0.6, "O8": -0.87, "O9": -0.99, "O10": -0.9, "O11": -0.57}, "mean_basin_volumes_Å3": {"Mn": 7.5, "O": 15.2}}, "ground_state": {"method": "r²SCAN+U", "program": "our DFT code", "energy_above_hull_meV_per_atom": 421, "magnetic_order": "antiferromagnetic"}, "notes_on_the_results": {"notes": ["The remaining notes are on the crystal's structure and ground state.", "The crystal's relaxation moved far from the starting structure."]}, "run_times": {"this_property": ["Our DFT code, r²SCAN+U single point with Bader charges (58 atoms, 63 k-points, spin-polarised): 4.1 min on 16 vCPUs (AMD EPYC)."]}}